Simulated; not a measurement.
{"material": "amorphous Ge₁₈Si₁₀Se₅₁.₁S₂₀.₉", "family": "chalcogenide glasses", "design": {"Ge": 18, "As": 0, "Sb": 0, "Si": 10, "Ga": 0, "chalcogens": {"Se": 71, "S": 29}}, "nominal_atomic_percent": {"Ge": 18, "Si": 10, "Se": 51.12, "S": 20.88}, "method": "A learned potential (a NEP fitted to r²SCAN-D3) cooled 16 melts of about 400 atoms from 1400 K at 0.5 K/ps in LAMMPS. The melts were cooled under 0.1 GPa, which was then released. The densities and neighbours are the potential's, at 300 K, over the 16 that stayed amorphous. The mean coordination counts an atom's neighbours, which lie within 1.18 times the sum of the covalent radii. The neighbours are counted in the same way. The rest are means over small cells, which the potential quenched faster. r²SCAN-D3 in the DFT code relaxed the atoms without spin, in a cell whose volume the potential had set, and HSE06 was run on the result. A gap lies between a cell's highest filled and lowest empty levels at Γ. The gap without tail states leaves about four orbitals per hundred atoms out of each band. The formation energy is from the elements' crystals, with no correction. The quench is many orders of magnitude faster than any real melt's, and the glass has no hydrogen or pores, so a deposited film may be denser or lighter. This composition may crystallise or unmix when it is really melted. In tests r²SCAN-D3 lowered the potential's resting cells by 20 to 75 meV/atom, so the potential's structures are approximate.", "check_against_measurements": {"summary": "This method's density was compared with 44 bulk chalcogenide glasses. It was 5% low on average and 12% low at worst, and a change between any two was off by 4.4% (root mean square). Between like glasses of one series it did no better than keeping the volume of an atom constant. The error follows the composition, for a reason that is unchecked. Ge–As–Se glasses with at most 25% Ge and at least 60% Se were 6 to 10% too light and GeS₂ 12%, while selenides with 33 to 40% Ge were within 2%, glasses with Ga within about 3%, and tellurides 0 to 5% too light. The number density is the same quantity over the known mean mass, so it has the same errors. No deposited film was compared, and nor was any gap, formation energy or coordination number.", "properties": {"density": {"bar": "met", "least_change_taken_as_resolved": "13%"}, "number density": {"bar": "met", "least_change_taken_as_resolved": "13%"}}}, "density_g_per_cm3": {"mean": 3.214, "standard_error": 0.015}, "atoms_per_nm3": {"mean": 30.743, "standard_error": 0.144}, "mean_coordination": {"mean": 2.565, "standard_error": 0.001}, "formation_energy_ev_per_atom": {"mean": -0.257, "standard_error": 0.006}, "r2scan_gap_ev": {"mean": 1.167, "standard_error": 0.149}, "r2scan_gap_without_tail_states_ev": {"mean": 1.961, "standard_error": 0.041}, "hse06_gap_ev": {"mean": 1.764, "standard_error": 0.165}, "hse06_gap_without_tail_states_ev": {"mean": 2.617, "standard_error": 0.052}, "each_glass_density_g_per_cm3": [3.25, 3.224, 3.167, 3.236, 3.303, 3.226, 3.347, 3.156, 3.165, 3.171, 3.148, 3.2, 3.121, 3.19, 3.269, 3.245], "neighbours": {"Ge": {"Ge": {"number": 0.003, "distance_angstrom": 2.79}, "Si": {"number": 0.005, "distance_angstrom": 2.698}, "S": {"number": 1.033, "distance_angstrom": 2.246}, "Se": {"number": 2.962, "distance_angstrom": 2.384}}, "Si": {"Ge": {"number": 0.009, "distance_angstrom": 2.698}, "Si": {"number": 0.019, "distance_angstrom": 2.586}, "S": {"number": 2.042, "distance_angstrom": 2.143}, "Se": {"number": 1.958, "distance_angstrom": 2.289}}, "S": {"Ge": {"number": 0.891, "distance_angstrom": 2.246}, "Si": {"number": 0.978, "distance_angstrom": 2.143}, "S": {"number": 0.009, "distance_angstrom": 2.072}, "Se": {"number": 0.122, "distance_angstrom": 2.218}}, "Se": {"Ge": {"number": 1.043, "distance_angstrom": 2.384}, "Si": {"number": 0.383, "distance_angstrom": 2.289}, "S": {"number": 0.05, "distance_angstrom": 2.218}, "Se": {"number": 0.527, "distance_angstrom": 2.368}}}, "small_cells": {"asked": 6, "relaxed": 6, "with_hse06": 6, "whose_relaxation_ended_early": 0, "with_crystalline_order": 0}, "run_times": ["a learned potential's quench at 0.5 K/ps in LAMMPS, 4 melts to a run, 4 runs (399 to 401 atoms): 5,712 to 5,968 s each on 4 vCPUs (AMD EPYC).", "a learned potential's quench of 6 small cells in LAMMPS (80 atoms): 242 s on 4 vCPUs (AMD EPYC).", "r²SCAN-D3 relaxation, 6 runs (78 to 82 atoms): 94 to 304 s each on 16 vCPUs (AMD EPYC, Intel Xeon).", "r²SCAN-D3 single point, 6 runs (78 to 82 atoms): 9 to 32 s each on 16 vCPUs (AMD EPYC, Intel Xeon).", "HSE06 single point, 6 runs (78 to 82 atoms): 24 to 45 s each on 16 vCPUs (AMD EPYC)."]}